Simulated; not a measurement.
{"formula": "Li8N2Se", "space_group": "I4_1md", "property": "core-level binding energy in X-ray photoemission", "of": {"line": "N 1s"}, "method": {"name": "HSE06 without the valence electrons' spin–orbit coupling, with a core electron taken out of one atom in a supercell of 88 atoms, and the valence electrons relaxed (ΔSCF)", "program": "dft", "known_error": "In our tests without moments, this calculation in HSE06 missed 25 measured lines of B to Ti by 0.45 eV on average, mostly on the low side."}, "notes": ["The hole leaves the supercell charged. The DFT code adds 0.42 eV for its periodic images, with the electrons' permittivity of 5.0 that it gives in r²SCAN.", "Counted from the valence band's top, an energy tells as much of that top as of the atom's charge, and a spectrum that is counted from the Fermi level would lie higher.", "The energies are the calculation's own, with no measured line to set their scale. In the supercell, the DFT code's search for a lower state of the electrons was off. Satellites, vibrations and surfaces are left out.", "The remaining notes are on the crystal's structure and ground state.", "The gap in r²SCAN is typically 20 to 30% too narrow, by our tests."], "structure": {"cell": {"a": 7.02, "c": 9.897}, "sites": [["Li", "4a", 0, 0, 0], ["Li", "4a", 0, 0, 0.4229], ["Li", "8b", 0, 0.1533, 0.1935], ["Li", "16c", 0.1881, 0.2353, 0.5584], ["N", "8b", 0, 0.2685, 0.3841], ["Se", "4a", 0, 0, 0.7349]], "relaxed_in": "r²SCAN", "starting_structure": "a calculated one from the Materials Project"}, "values": {"binding_energy_from_the_valence_band_top_eV": 393.51, "counted_from": "the valence band's top"}, "ground_state": {"method": "r²SCAN", "program": "dft", "energy_above_hull_meV_per_atom": 0, "magnetic_order": "none"}, "notes_on_the_results": {"notes": ["The same calculation in plain r²SCAN gives 394.50 eV. Part of that difference is the core's own, and alike in all of the element's crystals."]}, "run_times": {"this_property": ["HSE06 single point (22 atoms, 36 k-points): 21 s on 16 vCPUs (AMD EPYC).", "r²SCAN DFPT permittivity and Born charges with their ground state (22 atoms, 75 k-points, further k-points of its own for the field's response): 16 s on 16 vCPUs (AMD EPYC).", "pydefect, image-charge correction: 2 s on 4 vCPUs (AMD EPYC).", "HSE06 ΔSCF core-level binding energy from a ground state and a spin-polarised core-hole run (88 atoms, 9 k-points): 18 min on 32 vCPUs (Intel Xeon).", "r²SCAN single point (22 atoms, 36 k-points): 10 s on 4 vCPUs (AMD EPYC).", "r²SCAN ΔSCF core-level binding energy from a ground state and a spin-polarised core-hole run (88 atoms, 9 k-points): 96 s on 16 vCPUs (Intel Xeon).", "Together these used 10 vCPU-hours."]}}